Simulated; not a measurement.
{"formula": "Hf2ZrNi4Bi2Sb2", "space_group": "I-42m", "property": "phonon spectrum", "method": {"name": "harmonic phonons by finite displacements in r²SCAN", "program": "The DFT code for the forces and phonopy 4.13 for the interpolation, with our own scripts for the force constants and sums", "known_error": "In our tests of r²SCAN on insulators without moments, the highest optical frequency at Γ, without any longitudinal shift, was typically 1.3% from the measured one (91 crystals) and the entropy at 298 K 1.2% (62), with nine in ten within about 6 and 4%, but one soft polar mode was 30% too low."}, "notes": ["The force constants are from frozen waves at 4 distinct wavevectors, on a superlattice that is at least 12 Å across.", "The LO–TO splitting is from Born charges and ε∞ found by perturbation theory with r²SCAN.", "The optical frequencies at Γ are without the shift of the longitudinal modes.", "The sums over the modes are given whether or not the crystal survives to each temperature, and leave out anharmonicity and thermal expansion.", "An instability between the calculated wavevectors could be missed, as could a weak one to a uniform strain.", "The Debye temperature is that of a Debye spectrum with the same mean frequency, and can lie far from the usual one, which rests on the sound waves.", "The dispersion's lines are in the reciprocal axes of the conventional cell, and run from Γ up to the wave that doubles the primitive cell. A point with * is interpolated, which is least sure for the lowest branches, and can make a real mode imaginary. At ζ = 0 the longitudinal modes have their shift for that direction.", "Wavevectors q are in the reciprocal axes of the conventional cell.", "The vibrations are calculated without spin–orbit coupling, which can shift them with such heavy atoms.", "The remaining notes are on the crystal's structure and ground state.", "Without spin–orbit coupling, the gap in r²SCAN of a compound of Pb, Bi or Po can be far wider than the real one, as it is in PbTe and Bi₂Te₃."], "structure": {"cell": {"a": 6.101, "c": 12.155}, "sites": [["Hf", "4d", 0, 0.5, 0.25], ["Zr", "2a", 0, 0, 0], ["Ni", "8i", 0.2383, 0.2383, 0.1342], ["Bi", "4c", 0, 0.5, 0], ["Sb", "4e", 0, 0, 0.2621]], "relaxed_in": "r²SCAN", "starting_structure": "a calculated one from the Open Quantum Materials Database"}, "values": {"has_imaginary_modes": false, "highest_frequency_cm-1": 247, "optical_frequencies_at_gamma_cm-1": [75, 75, 97, 97, 99, 103, 103, 116, 121, 133, 153, 153, 159, 159, 160, 179, 201, 201, 202, 212, 212, 212, 218, 221, 221, 221, 222, 224, 232, 232], "highest_longitudinal_frequency_at_gamma_cm-1": 247, "frequencies_at_zone_boundary_cm-1": {"q = (0, 0, 1)": [51, 51, 70, 70, 82, 82, 90, 103, 103, 104, 108, 121, 125, 143, 150, 157, 157, 162, 162, 201, 201, 208, 210, 213, 213, 220, 220, 220, 223, 232, 232, 238, 239], "q = (1/2, 1/2, 0)": [52, 67, 75, 91, 94, 100, 107, 108, 118, 119, 124, 126, 134, 135, 141, 151, 158, 159, 171, 185, 192, 211, 212, 214, 215, 215, 217, 218, 221, 224, 227, 231, 237], "q = (1/2, 0, 1/2)": [57, 66, 68, 79, 80, 90, 94, 104, 113, 114, 118, 123, 140, 144, 146, 150, 152, 167, 175, 186, 188, 206, 210, 211, 212, 216, 221, 222, 222, 227, 232, 237, 239]}, "dispersion_cm-1": {"(ζ, 0, 0)": {"ζ = 0": [0, 0, 0, 75, 75, 97, 97, 99, 103, 103, 116, 121, 133, 153, 154, 159, 159, 160, 179, 201, 201, 202, 212, 212, 216, 218, 221, 221, 222, 222, 224, 232, 247], "ζ = 1/2*": [56, 63, 65, 76, 86, 94, 97, 102, 106, 117, 122, 130, 130, 142, 145, 151, 157, 167, 177, 179, 192, 205, 211, 211, 212, 217, 220, 220, 223, 227, 234, 235, 240], "ζ = 1": [51, 51, 70, 70, 82, 82, 90, 103, 103, 104, 108, 121, 125, 143, 150, 157, 157, 162, 162, 201, 201, 208, 210, 213, 213, 220, 220, 220, 223, 232, 232, 238, 239]}, "(ζ, ζ, 0)": {"ζ = 0": [0, 0, 0, 75, 75, 97, 97, 99, 103, 103, 116, 121, 133, 153, 154, 159, 159, 160, 179, 201, 201, 202, 212, 212, 216, 218, 221, 221, 222, 222, 224, 232, 247], "ζ = 1/4*": [44, 46, 69, 74, 87, 101, 102, 108, 108, 111, 112, 118, 132, 142, 148, 157, 160, 162, 180, 188, 194, 207, 209, 213, 214, 217, 220, 221, 222, 223, 230, 232, 242], "ζ = 1/2": [52, 67, 75, 91, 94, 100, 107, 108, 118, 119, 124, 126, 134, 135, 141, 151, 158, 159, 171, 185, 192, 211, 212, 214, 215, 215, 217, 218, 221, 224, 227, 231, 237]}, "(0, 0, ζ)": {"ζ = 0": [0, 0, 0, 75, 75, 97, 97, 99, 103, 103, 116, 121, 133, 153, 153, 159, 159, 160, 179, 201, 201, 202, 212, 212, 213, 218, 221, 221, 221, 222, 232, 232, 243], "ζ = 1/2*": [32, 32, 61, 74, 74, 90, 90, 103, 103, 103, 105, 116, 140, 151, 155, 155, 160, 160, 164, 201, 201, 205, 211, 213, 213, 219, 220, 220, 222, 230, 232, 232, 242], "ζ = 1": [51, 51, 70, 70, 82, 82, 90, 103, 103, 104, 108, 121, 125, 143, 150, 157, 157, 162, 162, 201, 201, 208, 210, 213, 213, 220, 220, 220, 223, 232, 232, 238, 239]}}, "density_of_states": {"bin_width_cm-1": 20, "percent_of_modes": [0, 1, 4, 7, 10, 12, 7, 12, 6, 6, 18, 17, 1]}, "mean_frequency_cm-1": 158, "mean_frequency_by_element_cm-1": {"Hf": 128, "Zr": 178, "Ni": 199, "Bi": 104, "Sb": 148}, "debye_temperature_of_the_mean_frequency_K": 302, "widest_gap_cm-1": 0, "zero_point_energy_meV_per_atom": 29.3, "vibrational_free_energy_meV_per_atom": {"50 K": 29, "100 K": 25, "200 K": 5, "298 K": -26, "600 K": -163, "1000 K": -405}, "vibrational_entropy_J_per_K_mol_atoms": {"50 K": 3.5, "100 K": 11.7, "200 K": 25.4, "298 K": 34.6, "600 K": 51.5, "1000 K": 64.2}, "isochoric_heat_capacity_J_per_K_mol_atoms": {"50 K": 7.4, "100 K": 16.4, "200 K": 22.2, "298 K": 23.6, "600 K": 24.6, "1000 K": 24.8}, "isochoric_specific_heat_at_298_K_J_per_g_K": 0.193, "mean_on_site_force_constant_N_per_m": {"Hf": 191, "Zr": 182, "Ni": 144, "Bi": 156, "Sb": 175}, "rms_displacement_along_one_axis_at_298_K_Å": {"Hf": 0.064, "Zr": 0.066, "Ni": 0.072, "Bi": 0.074, "Sb": 0.068}, "rms_displacement_along_one_axis_at_0_K_Å": {"Hf": 0.029, "Zr": 0.034, "Ni": 0.04, "Bi": 0.03, "Sb": 0.033}, "rms_displacement_by_axis_at_298_K_Å": {"Hf": {"c": 0.064, "perpendicular to c": 0.065}, "Zr": {"c": 0.07, "perpendicular to c": 0.063}, "Ni": {"c": 0.072, "perpendicular to c": 0.071}, "Bi": {"c": 0.062, "perpendicular to c": 0.079}, "Sb": {"c": 0.076, "perpendicular to c": 0.063}}}, "ground_state": {"method": "r²SCAN", "program": "dft", "energy_above_hull_meV_per_atom": 0, "magnetic_order": "none"}, "notes_on_the_results": {"notes": ["The zone's boundary is listed only where a wave doubles the cell. The softest mode there has 39% of its kinetic energy on Bi, 32% on Hf, 16% on Sb and 13% on Ni, and moves the atoms mostly perpendicular to c.", "The spectrum has no gap wider than 6 cm⁻¹."]}, "run_times": {"this_property": ["r²SCAN single point (11 atoms, 256 k-points): 32 s on 4 vCPUs (AMD EPYC).", "r²SCAN single point, 46 runs: from 26 s (11 atoms, 256 k-points) to 94 s (22 atoms, 128 k-points) on 16 vCPUs (AMD EPYC), summing to 49 min.", "r²SCAN DFPT permittivity and Born charges with their ground state (11 atoms, 5×5×5 k-mesh, further k-points of its own for the field's response): 44 s on 16 vCPUs (AMD EPYC).", "phonopy, phonon spectrum and thermal properties from given force constants (11 atoms): 3 s on 4 vCPUs (AMD EPYC).", "phonopy, phonon density of states from given force constants (11 atoms): 2 s on 4 vCPUs (AMD EPYC).", "phonopy, phonon dispersion from given force constants (11 atoms): 1 s on 4 vCPUs (AMD EPYC).", "Together these used 13 vCPU-hours."]}}